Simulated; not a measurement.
{"formula": "BiAs", "space_group": "Fm-3m", "property": "relaxed structure and formation energy", "method": {"name": "r²SCAN+rVV10", "program": "dft"}, "notes": ["A learned potential took the relaxation's first steps, and DFT finished it. No distortion of lower symmetry was looked for, except any that an order of spins or orbitals brings, so the crystal may be unstable against one.", "The values with spin–orbit coupling rest on a further run, with no atom moved. All the others leave it out. In our tests on four compounds of Pb, formation energies lay 0.12 eV per atom below measured enthalpies on average without the coupling, and 0.03 below with it.", "The hull is built from a list of measured and predicted phases of these elements, in the same method. Most of those were relaxed by a learned potential and then loosely by DFT, which in a few left the potential's cell as it was.", "Without spin–orbit coupling, which lowers free atoms of Tl, Pb, Bi and Po, the cohesive energy is too high.", "The formation energy is relative to rhombohedral Bi and grey As.", "Its two gaps alone don't show whether spin–orbit coupling has inverted the bands."], "caution": "Some of these results are doubtful; see the notes after them.", "values": {"formation_energy_eV_per_atom": 0.005, "energy_above_hull_meV_per_atom": 51, "cohesive_energy_eV_per_atom": 2.8, "band_gap_eV": 0.0, "states_at_fermi_level_per_eV_per_atom": null, "unenhanced_sommerfeld_coefficient_mJ_per_K2_per_mol_of_atoms": null, "density_g_per_cm3": 8.9, "volume_Å3_per_atom": 26.5, "magnetic_order": "none", "formation_energy_with_spin_orbit_eV_per_atom": 0.068, "band_gap_with_spin_orbit_eV": 0.1, "dimensions_of_bonding": 3, "is_polar": false, "nearest_neighbours_Å": {"Bi–As": 2.98}, "neighbours": {"Bi": "6 As at 2.98 Å [BiAs₆ octahedron]", "As": "6 Bi at 2.98 Å"}, "lowest_mixture_of_other_formulas": [{"formula": "As", "share_of_atoms": 0.5}, {"formula": "Bi", "share_of_atoms": 0.5}], "energy_above_that_mixture_meV_per_atom": 5}, "structure": {"cell": {"a": 5.962}, "sites": [["Bi", "4a", 0, 0, 0], ["As", "4b", 0.5, 0.5, 0.5]], "relaxed_in": "r²SCAN+rVV10", "before_relaxation": {"source": "a calculated one from the Alexandria database", "space_group": "Fm-3m", "cell": {"a": 6.033}, "sites": [["Bi", "4a", 0, 0, 0], ["As", "4b", 0.5, 0.5, 0.5]]}}, "notes_on_the_results": {"notes": ["Through its 6 As, Bi shares edges with 12 Bi, and corners with 6 Bi (Bi–As–Bi 180°).", "The crystal lies 51 meV per atom above another structure of this formula, one built by analogy with a form of SbAs, in space group R3m. That structure has a formation energy of −0.046 eV per atom and 28.0 Å³ per atom, and is listed with 2 atoms in its primitive cell. On its own mesh of k-points, that structure's gap is 0.3 eV in r²SCAN+rVV10 (a full calculation, which looks between those k-points, may find it up to 1 eV narrower, or closed).", "No moments survive from a start with parallel spins.", "Any gap is under 0.05 eV, as the valence and conduction bands touch or nearly do. They are at most 0.02 eV apart.", "Its bands, in r²SCAN+rVV10, touch or overlap only slightly, and that functional can close a real gap.", "No value is given for the states at the Fermi level or the Sommerfeld coefficient, since the k-mesh may be too coarse for them."], "on_the_method": {"known_error": "On compounds with a large volume per atom in our tests, it missed measured formation enthalpies by 0.06 eV per atom and volumes by 1.7% on average. Its competing phases and elements may have used any of our builds. Put on one zero, their energies agreed within 0.13 meV per atom in nine of ten, but about one magnetic run in fifty ended in another state."}}, "run_times": {"relaxation_and_ground_state": ["The learned potential PET-MAD, first guess at the structure, which DFT may not use (2 atoms): 11 s on 4 vCPUs (Intel Xeon).", "r²SCAN+rVV10 single point, 3 runs (2 atoms): from 4 s (1,024 k-points, light settings) to 6 s (6×6×6 k-mesh, spin-polarised) on 4 vCPUs (Intel Xeon), summing to 15 s.", "r²SCAN+rVV10 relaxation, 2 runs (2 atoms, 4 steps): 7 s (12×12×12 k-mesh) and 13 s (16×16×16 k-mesh) on 4 vCPUs (Intel Xeon).", "r²SCAN+rVV10 single point with band energies, 4 runs (2 atoms, 1,024 k-points): from 6 s (bands at 145 k-points) to 12 s (bands at 413 k-points) on 4 vCPUs (Intel Xeon), summing to 32 s.", "r²SCAN+rVV10 single point with density of states (2 atoms, 14×14×14 k-mesh): 8 s on 4 vCPUs (Intel Xeon).", "r²SCAN+rVV10+SOC single point with density of states (2 atoms, 14×14×14 k-mesh): 11 s on 16 vCPUs (Intel Xeon).", "r²SCAN+rVV10+SOC single point with band energies (2 atoms, 14×14×14 k-mesh, bands at 9 k-points): 12 s on 4 vCPUs (Intel Xeon).", "r²SCAN+rVV10+SOC single point with band energies (2 atoms, 14×14×14 k-mesh, with a search for the band edges over many further k-points): 8 s on 16 vCPUs (Intel Xeon).", "Together these used 12 vCPU-minutes."]}}